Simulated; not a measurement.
{"series": "Ions by the loss of F from GeHₙF2, in the gas", "what_changes": "the number of H ligands, n", "about": "These values are gathered from the members' own records, and the series may have further members that aren't given here. A pair of members is compared in the methods that have both. The methods disagree on it if two put it in opposite orders, each by more than any stated margin, and it's otherwise too close to tell if one is within that margin. Signs are counted likewise. A percentage is null where the mean size is within the margin. Agreement between methods doesn't show that they're right.", "quantities": [{"quantity": "the threshold at 0 K of dissociative attachment, with the electron on what is lost, in eV", "methods_and_checks": ["A threshold is the least energy that an electron has to bring for the parts at rest, with no barrier or resonance calculated, and a negative one means that the step gives out energy. Single points in PySCF, in a triple-zeta basis with diffuse functions (quadruple zeta for CCSD(T)), on ωB97X-D3(BJ) structures, with a shared spin–orbit shift and, unless the value is vertical, zero-point energy. A member may never have been made. Each ion has the lowest form that any start reached. Other isomers weren't searched for, and may lie lower. Thresholds of attachment aren't checked against measurements."], "members": [{"member": "e⁻ + GeF2 → GeF + F⁻", "ωB97M-V": 2.3, "PBE0-D3(BJ)": 2.28, "r²SCAN-D4": 2.36, "B2GP-PLYP-D3(BJ)": 2.27, "CCSD(T)": 2.32}, {"member": "e⁻ + GeHF2 → GeHF + F⁻", "ωB97M-V": 0.43, "PBE0-D3(BJ)": 0.6, "r²SCAN-D4": 0.76, "B2GP-PLYP-D3(BJ)": 0.5, "CCSD(T)": 0.48}, {"member": "e⁻ + GeH2F2 → GeH2F + F⁻", "ωB97M-V": 2.15, "PBE0-D3(BJ)": 2.14, "r²SCAN-D4": 2.16, "B2GP-PLYP-D3(BJ)": 2.18, "CCSD(T)": 2.26}], "agreement": {"margin": 0.05, "all methods": {"on_each_member's_sign": {"agree": 3, "disagree": 0}, "on_each_pair's_order": {"agree": 3, "disagree": 0}}, "PBE0-D3(BJ) against ωB97M-V": {"on_each_member's_sign": {"agree": 3, "disagree": 0}, "on_each_pair's_order": {"agree": 3, "disagree": 0}, "mean_difference": 0.0467, "mean_absolute_difference_as_percent_of_the_mean_size": 4.1, "mean_absolute_difference_in_changes_between_members_as_percent_of_their_mean_size": 10.2}, "r²SCAN-D4 against ωB97M-V": {"on_each_member's_sign": {"agree": 3, "disagree": 0}, "on_each_pair's_order": {"agree": 3, "disagree": 0}, "mean_difference": 0.133, "mean_absolute_difference_as_percent_of_the_mean_size": 8.2, "mean_absolute_difference_in_changes_between_members_as_percent_of_their_mean_size": 17.1}, "B2GP-PLYP-D3(BJ) against ωB97M-V": {"on_each_member's_sign": {"agree": 3, "disagree": 0}, "on_each_pair's_order": {"agree": 3, "disagree": 0}, "mean_difference": 0.0233, "mean_absolute_difference_as_percent_of_the_mean_size": 2.7, "mean_absolute_difference_in_changes_between_members_as_percent_of_their_mean_size": 5.3}, "CCSD(T) against ωB97M-V": {"on_each_member's_sign": {"agree": 3, "disagree": 0}, "on_each_pair's_order": {"agree": 3, "disagree": 0}, "mean_difference": 0.06, "mean_absolute_difference_as_percent_of_the_mean_size": 3.7, "mean_absolute_difference_in_changes_between_members_as_percent_of_their_mean_size": 4.8}}}, {"quantity": "the threshold at 0 K of dissociative ionisation, in eV", "methods_and_checks": ["A threshold is the least energy that an electron has to bring for the parts at rest, with no barrier or resonance calculated, and a negative one means that the step gives out energy. Single points in PySCF, in a triple-zeta basis with diffuse functions (quadruple zeta for CCSD(T)), on ωB97X-D3(BJ) structures, with a shared spin–orbit shift and, unless the value is vertical, zero-point energy. A member may never have been made. Each ion has the lowest form that any start reached. Other isomers weren't searched for, and may lie lower. The check that follows covers only the members that are marked as within it. On 16 measured thresholds of dissociative ionisation (of halomethanes, three hydrides and three carbonyls), ωB97M-V is off by a mean of 0.25 eV (2.1%), which passes the limit of 3% that was set beforehand, as do its trends."], "members": [{"member": "e⁻ + GeF2 → GeF⁺ + F + 2 e⁻", "ωB97M-V": 13.06, "PBE0-D3(BJ)": 13.07, "r²SCAN-D4": 13.28, "B2GP-PLYP-D3(BJ)": 13.1, "CCSD(T)": 13.16}, {"member": "e⁻ + GeHF2 → GeHF⁺ + F + 2 e⁻", "ωB97M-V": 13.5, "PBE0-D3(BJ)": 13.48, "r²SCAN-D4": 13.66, "B2GP-PLYP-D3(BJ)": 13.54, "CCSD(T)": 13.64}, {"member": "e⁻ + GeH2F2 → GeH2F⁺ + F + 2 e⁻", "ωB97M-V": 13.69, "PBE0-D3(BJ)": 13.65, "r²SCAN-D4": 13.83, "B2GP-PLYP-D3(BJ)": 13.74, "CCSD(T)": 13.83}], "agreement": {"margin": 0.05, "all methods": {"on_each_member's_sign": {"agree": 3, "disagree": 0}, "on_each_pair's_order": {"agree": 3, "disagree": 0}}, "PBE0-D3(BJ) against ωB97M-V": {"on_each_member's_sign": {"agree": 3, "disagree": 0}, "on_each_pair's_order": {"agree": 3, "disagree": 0}, "mean_difference": -0.0167, "mean_absolute_difference_as_percent_of_the_mean_size": 0.2, "mean_absolute_difference_in_changes_between_members_as_percent_of_their_mean_size": 7.9}, "r²SCAN-D4 against ωB97M-V": {"on_each_member's_sign": {"agree": 3, "disagree": 0}, "on_each_pair's_order": {"agree": 3, "disagree": 0}, "mean_difference": 0.173, "mean_absolute_difference_as_percent_of_the_mean_size": 1.3, "mean_absolute_difference_in_changes_between_members_as_percent_of_their_mean_size": 12.7}, "B2GP-PLYP-D3(BJ) against ωB97M-V": {"on_each_member's_sign": {"agree": 3, "disagree": 0}, "on_each_pair's_order": {"agree": 3, "disagree": 0}, "mean_difference": 0.0433, "mean_absolute_difference_as_percent_of_the_mean_size": 0.3, "mean_absolute_difference_in_changes_between_members_as_percent_of_their_mean_size": 1.6}, "CCSD(T) against ωB97M-V": {"on_each_member's_sign": {"agree": 3, "disagree": 0}, "on_each_pair's_order": {"agree": 3, "disagree": 0}, "mean_difference": 0.127, "mean_absolute_difference_as_percent_of_the_mean_size": 0.9, "mean_absolute_difference_in_changes_between_members_as_percent_of_their_mean_size": 6.3}}}, {"quantity": "the threshold at 0 K of dissociative attachment, with the electron on what remains, in eV", "methods_and_checks": ["A threshold is the least energy that an electron has to bring for the parts at rest, with no barrier or resonance calculated, and a negative one means that the step gives out energy. Single points in PySCF, in a triple-zeta basis with diffuse functions (quadruple zeta for CCSD(T)), on ωB97X-D3(BJ) structures, with a shared spin–orbit shift and, unless the value is vertical, zero-point energy. A member may never have been made. Each ion has the lowest form that any start reached. Other isomers weren't searched for, and may lie lower. Thresholds of attachment aren't checked against measurements."], "members": [{"member": "e⁻ + GeF2 → GeF⁻ + F", "ωB97M-V": 4.73, "PBE0-D3(BJ)": 4.46, "r²SCAN-D4": 4.53, "B2GP-PLYP-D3(BJ)": 4.7, "CCSD(T)": 4.7}, {"member": "e⁻ + GeHF2 → GeHF⁻ + F", "ωB97M-V": 2.87, "PBE0-D3(BJ)": 2.81, "r²SCAN-D4": 2.94, "B2GP-PLYP-D3(BJ)": 2.95, "CCSD(T)": 2.91}, {"member": "e⁻ + GeH2F2 → GeH2F⁻ + F", "ωB97M-V": 3.43, "PBE0-D3(BJ)": 3.39, "r²SCAN-D4": 3.49, "B2GP-PLYP-D3(BJ)": 3.58, "CCSD(T)": 3.58}], "agreement": {"margin": 0.05, "all methods": {"on_each_member's_sign": {"agree": 3, "disagree": 0}, "on_each_pair's_order": {"agree": 3, "disagree": 0}}, "PBE0-D3(BJ) against ωB97M-V": {"on_each_member's_sign": {"agree": 3, "disagree": 0}, "on_each_pair's_order": {"agree": 3, "disagree": 0}, "mean_difference": -0.123, "mean_absolute_difference_as_percent_of_the_mean_size": 3.4, "mean_absolute_difference_in_changes_between_members_as_percent_of_their_mean_size": 12.4}, "r²SCAN-D4 against ωB97M-V": {"on_each_member's_sign": {"agree": 3, "disagree": 0}, "on_each_pair's_order": {"agree": 3, "disagree": 0}, "mean_difference": -0.0233, "mean_absolute_difference_as_percent_of_the_mean_size": 3.0, "mean_absolute_difference_in_changes_between_members_as_percent_of_their_mean_size": 14.5}, "B2GP-PLYP-D3(BJ) against ωB97M-V": {"on_each_member's_sign": {"agree": 3, "disagree": 0}, "on_each_pair's_order": {"agree": 3, "disagree": 0}, "mean_difference": 0.0667, "mean_absolute_difference_as_percent_of_the_mean_size": 2.4, "mean_absolute_difference_in_changes_between_members_as_percent_of_their_mean_size": 9.7}, "CCSD(T) against ωB97M-V": {"on_each_member's_sign": {"agree": 3, "disagree": 0}, "on_each_pair's_order": {"agree": 3, "disagree": 0}, "mean_difference": 0.0533, "mean_absolute_difference_as_percent_of_the_mean_size": 2.0, "mean_absolute_difference_in_changes_between_members_as_percent_of_their_mean_size": 9.7}}}]}